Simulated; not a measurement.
{"formula": "Sr4RhTaO8", "space_group": "Cmmm", "property": "point defect", "of": {"defect": "Rh on Sr's site", "site": ["Sr", "4i", 0, 0.3524, 0]}, "method": {"name": "r²SCAN supercell at one k-point, searched from several starting structures in PBEsol, corrected for its size, and set against HSE06's band edges", "program": "VASP 6.6.1, with our DFT code for the band edges and the permittivity, and pydefect 0.10.1 for the correction"}, "notes": ["Each charge's spin was chosen at a k-point that splits degenerate levels, and in PBEsol unless another came close there, so a higher one may be the true one. Only the nearest neighbours are listed, so longer bonds may be left out.", "The remaining notes are on the crystal's structure and ground state.", "In our tests on compounds of Rh, Ir, Pd, Pt or Au with oxygen or a halogen, the gap in r²SCAN was typically 30 to 50% narrower than HSE06's, which may itself be too wide."], "caution": "Some of these results are doubtful; see the notes after them.", "structure": {"cell": {"a": 5.574, "b": 12.697, "c": 5.568}, "sites": [["Sr", "4i", 0, 0.3524, 0], ["Sr", "4j", 0, 0.1453, 0.5], ["Rh", "2a", 0, 0, 0], ["Ta", "2c", 0.5, 0, 0.5], ["O", "4i", 0, 0.1642, 0], ["O", "4j", 0, 0.34, 0.5], ["O", "8o", 0.2529, 0, 0.2539]], "relaxed_in": "r²SCAN", "starting_structure": "a guess, made by putting other elements into another crystal's structure, and relaxing or resizing it with learned potentials"}, "values": {"stable_charges": null, "transition_levels": null, "formation_energy_with_fermi_level_at_valence_band_top_eV": null, "formation_energy_with_fermi_level_in_mid_gap_eV": null}, "ground_state": {"method": "r²SCAN", "program": "our DFT code", "energy_above_hull_meV_per_atom": 0, "magnetic_order": "none"}, "notes_on_the_results": {"notes": ["Charges from +3 to −3 were calculated, in a supercell of 84 atoms whose images lie 11.1 Å apart. There, at one mean-value k-point, away from Γ, VASP relaxed 32 defect structures with PBEsol, and then, with r²SCAN, the best at each charge that the defect held. A relaxation stops, often at its first step in the second functional, once it is predicted to gain under 4 meV more in the first or 8 meV in the second, and that gain is counted. One that runs out of steps may have up to 50 meV left. The size correction (after Kumagai and Oba) uses a static permittivity of 13 to 21 by axis. Of two sites it is on the one that is lowest at a charge of +1, by 1.14 eV in PBEsol. Its other charges were started only there, and on another site its levels may differ.", "The band edges are HSE06's, by our DFT code, 3.5 eV apart. Aligned by the mean electrostatic potential, HSE06's valence-band top lies 0.96 eV below r²SCAN's, and its conduction-band bottom 0.68 eV above r²SCAN's, whose gap is 1.86 eV with the supercell's settings. These values leave out spin–orbit coupling, which hardly changes the ground state's gap. Unless it is said below, a deep level stays put while those edges move, so its depth changes by that edge's shift.", "The defect's levels aren't settled, since at a charge of −1 and −3 a run didn't finish or didn't settle.", "The study goes on without counting those runs of the defect, so none of the numbers below is settled. As the Fermi level rises through the gap, the defect's charge goes from +1 to 0, then −1, then −2, then −3. (+1/0) lies 0.82 eV above the valence-band top and 2.68 eV below the conduction-band bottom. (0/−1) lies 1.76 eV above the valence-band top and 1.74 eV below the conduction-band bottom. (−1/−2) lies 2.69 eV above the valence-band top and 0.81 eV below the conduction-band bottom. (−2/−3) lies 3.31 eV above the valence-band top and 0.19 eV below the conduction-band bottom.", "At a charge of +1, it has 4 O at 1.97 to 2.16 Å, where Sr had 9 O at 2.39 to 2.80 Å (of which 5 O are now 3.27 to 3.80 Å away), and lies 1.1 Å off the site. At a charge of 0, with one unpaired electron and 79% of the atoms' spin on one Rh, it has 4 O at 2.05 to 2.13 Å, where Sr had 9 O at 2.39 to 2.80 Å (of which 5 O are now 3.28 to 3.87 Å away), and lies 1.1 Å off the site. At a charge of −1, with two unpaired electrons and 79% of the atoms' spin on one Rh, it has 2 O at 1.94 to 2.02 Å, where Sr had 9 O at 2.39 to 2.80 Å (of which 7 O are now 3.12 to 3.99 Å away), and lies 1.2 Å off the site. At a charge of −2, with one unpaired electron and 78% of the atoms' spin on one Rh, it has 2 O at 1.95 to 2.02 Å, where Sr had 9 O at 2.39 to 2.80 Å (of which 7 O are now 3.29 to 4.15 Å away), and lies 1.4 Å off the site. At a charge of −3, it has 2 O at 2.02 to 2.16 Å, where Sr had 9 O at 2.39 to 2.80 Å (of which 7 O are now 3.34 to 4.08 Å away), and lies 1.4 Å off the site.", "Formation energy, not settled: 2.61 eV with the Fermi level in mid-gap (1.79 eV at the valence-band top and −0.13 eV at the conduction-band bottom), under the conditions of growth that favour the defect most, with chemical potentials, counted from the elements at 0 K, of 0.00 eV for Rh and −4.46 eV for Sr, in equilibrium with elemental Rh, solid Sr₂RhTaO₆ from our own calculations and solid SrRh₂O₄ (structure by analogy). Under the conditions that favour it least, it costs 1.20 eV more. Where the energy is below zero, the defect would form until it had moved the Fermi level.", "At a charge of −1 the defect can capture a hole from the valence-band top, which frees 1.76 eV. Its luminescence isn't settled, since with the atoms held the charge of 0 didn't stay on the defect, so these numbers are only for information. The atoms then move, by 9.8 amu^½ Å in mass-weighted distance, and give 0.97 eV to phonons, so the emission peaks at 0.79 eV. Of that relaxation, 0.20 eV is the correction for the cell's size, mostly for the ions' polarisation beyond it. The motion and its forces are only those within the cell. By the forces that set off that motion, the phonons' mean energy is 16 meV, and so the Huang–Rhys factor is 61. That makes the band 0.29 eV wide at half its height in the cold, and 0.53 eV at 300 K. The two states' parabolas cross 0.16 eV up, which is the classical barrier to capture without light. Any error in HSE06's gap passes into these energies.", "At a charge of −1 and −3 at least one starting structure didn't settle, or rearranged the whole cell, and is left out. Where Rh has a partly filled d or f shell, its levels are less sure, since r²SCAN misplaces such a shell. That near the conduction-band bottom, and at so high a charge, (−2/−3) may not lie in the gap at all, given the error of the correction for the cell's size."], "on_the_method": {"known_error": "This sort of defect wasn't checked systematically, but donors' levels deeper than 0.1 eV were 0.4 eV from measured ones on average, and anion vacancies' 0.6 eV; formation energies were 0.5 eV off for Schottky and Frenkel pairs, nearly all in halides, and a like calculation of neutral oxygen vacancies was 0.8 eV off."}}, "run_times": {"this_property": ["Our DFT code, r²SCAN single point (14 atoms, 48 k-points): 13 s on 4 vCPUs (Intel Xeon).", "Our DFT code, HSE06 single point with band energies (14 atoms, 48 k-points, bands at 3 k-points): 2.2 min on 16 vCPUs (Intel Xeon).", "Our DFT code, r²SCAN single point with band energies (14 atoms, 162 k-points, bands at 4 k-points): 22 s on 4 vCPUs (Intel Xeon).", "Our DFT code, r²SCAN DFPT Γ-point phonons, permittivity and Born charges with their ground state (14 atoms, 96 k-points, further k-points of its own for the field's response): 52 s on 16 vCPUs (AMD EPYC).", "pydefect, finite-size charge corrections, 34 runs: 2 to 4 s each on 4 vCPUs, summing to 86 s.", "Its runs, timed or not, include those on the perfect crystal, and any on an element, but not those behind its hull of competing phases."]}}